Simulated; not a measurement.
{"formula": "RbCr2PaO8", "space_group": "C2/m", "property": "relaxed structure and formation energy", "method": {"name": "r²SCAN", "program": "dft", "known_error": "On compounds of Pa to Cm in our tests, with or without rVV10, it missed over 50 measured formation enthalpies by 0.07 to 0.08 eV per atom and 147 volumes by 2.2% on average. Its competing phases and elements may have used any of our builds. Put on one zero, their energies agreed within 0.13 meV per atom in nine of ten, but about one magnetic run in fifty ended in another state."}, "notes": ["A learned potential took the relaxation's first steps, and DFT finished it. No distortion of lower symmetry was looked for, except any that an order of spins or orbitals brings, so the crystal may be unstable against one.", "The values with spin–orbit coupling rest on a further run, with no atom moved and the spins started along c. All the others leave it out. With Pa to Cm we haven't tested the coupling's effect on the formation energy against measurement, and it can differ much between functionals and between programs.", "The hull is built from a list of measured and predicted phases of these elements, in the same method. Most of those were relaxed by a learned potential and then loosely by DFT, which in a few left the potential's cell as it was.", "In our tests the cohesive energies of 22 transition metals missed by 0.4 eV per atom on average, and a compound carries its elements' errors in proportion.", "In our tests the cohesive energies of Th to Cm missed by up to 1 eV per atom.", "A label such as O1 counts that element's sites, in the structure's order.", "Our list of phases has no other structure of this formula, so none was compared.", "Few compounds of Pa have been made, so a missing competing phase is likelier than usual.", "Protactinium has no stable isotope, so this crystal is radioactive.", "r²SCAN can choose the wrong magnetic order, or give one to a crystal that really has none."], "caution": "Some of these results are doubtful; see the notes after them.", "structure": {"cell": {"a": 10.06, "b": 5.696, "c": 7.834, "beta": 91.51}, "sites": [["Rb", "2a", 0, 0, 0], ["Cr", "4i", 0.332, 0, 0.2514], ["Pa", "2c", 0, 0, 0.5], ["O", "4i", 0.1808, 0, 0.3423], ["O", "4i", 0.3334, 0, 0.0482], ["O", "8j", 0.0772, 0.2581, 0.6727]], "relaxed_in": "r²SCAN", "before_relaxation": {"source": "a calculated one from the Alexandria database", "space_group": "P-3m1", "cell": {"a": 5.842, "c": 8.072}, "sites": [["Rb", "1a", 0, 0, 0], ["Cr", "2d", "1/3", "2/3", 0.2607], ["Pa", "1b", 0, 0, 0.5], ["O", "2d", "1/3", "2/3", 0.0583], ["O", "6i", 0.1706, 0.8294, 0.338]]}}, "values": {"formation_energy_eV_per_atom": -2.493, "energy_above_hull_meV_per_atom": 113, "cohesive_energy_eV_per_atom": 5.56, "band_gap_eV": 0.13, "gap_is_direct": false, "least_direct_gap_eV": 0.45, "density_g_per_cm3": 4.06, "volume_Å3_per_atom": 18.7, "magnetic_order": "ferromagnetic", "kind_of_order_is_decided_in_this_method": true, "net_moment_μB_per_formula_unit": 2.0, "formation_energy_with_spin_orbit_eV_per_atom": -2.504, "band_gap_with_spin_orbit_eV": 0.13, "dimensions_of_bonding": 3, "is_polar": false, "nearest_neighbours_Å": {"Cr–O": 1.59, "Pa–O": 2.13, "Rb–O": 3.07}, "neighbours": {"Rb": "12 O at 3.07 to 3.37 Å", "Cr": "4 O (1 at 1.59, 1 at 1.70 and 2 at 1.75 Å) [CrO₄ tetrahedron, angles 104 to 117°]", "Pa": "6 O (4 at 2.13 and 2 at 2.23 Å) [PaO₆ octahedron, angles 86 to 94°]", "O1": "1 Cr at 1.70 Å, 1 Pa at 2.23 Å and 1 Rb at 3.20 Å", "O2": "1 Cr at 1.59 Å and 3 Rb (2 at 3.33 and 1 at 3.37 Å)", "O3": "1 Cr at 1.75 Å, 1 Pa at 2.13 Å and 1 Rb at 3.07 Å"}, "shortest_distances_of_other_pairs_Å": {"Cr–Pa": 3.82, "Rb–Cr": 3.83, "Rb–Pa": 3.92}, "lowest_mixture_of_other_formulas": [{"formula": "RbCr3O8", "space_group": "C2/m", "share_of_atoms": 0.556, "formation_energy_eV_per_atom": -2.067, "structure_is_from": "the Materials Project"}, {"formula": "Pa2O5", "space_group": "R-3m", "share_of_atoms": 0.259, "formation_energy_eV_per_atom": -3.848, "structure_is_from": "our own calculations"}, {"formula": "Rb2CrO4", "space_group": "Pnma", "share_of_atoms": 0.13, "formation_energy_eV_per_atom": -2.148, "structure_is_from": "the Materials Project"}, {"formula": "CrPaO4", "space_group": "Pbcn", "share_of_atoms": 0.056, "formation_energy_eV_per_atom": -3.265, "structure_is_by_analogy": true}], "energy_above_that_mixture_meV_per_atom": 113}, "notes_on_the_results": {"notes": ["The crystal's relaxation began in space group P-3m1 with 12 atoms in the primitive cell, and didn't keep that symmetry.", "Through its 4 O, Cr shares corners with 3 Pa. Through its 6 O, Pa shares corners with 6 Cr. That count leaves out Rb.", "The formation energy is relative to bcc Rb, antiferromagnetic bcc Cr, tetragonal Pa and O₂ molecules.", "The band gap is indirect, from a point near k = (0, 0.56, 0) to Γ. Both edges of the gap belong to the majority spin. The least direct gap within one spin lies at a point near k = (0, 0.47, 0). Here k is in the reciprocal axes of the conventional cell.", "Spin–orbit coupling changes the gap by at most a third, and on average narrows the direct gaps by under a third of the least one, so the bands are taken not to be inverted by it.", "Without a U, the gap in r²SCAN of a compound with moments on an open d shell can be several times too narrow."]}, "run_times": {"relaxation_and_ground_state": ["The learned potential PET-OMat, first guess at the structure, which DFT may not use (12 atoms): 9 s on 4 vCPUs (AMD EPYC).", "r²SCAN single point, 9 runs (12 atoms): from 8 s to 39 s (both of those: 100 k-points, spin-polarised, light settings) on 4 vCPUs, summing to 3.6 min.", "r²SCAN single point, 19 runs (spin-polarised): from 12 s (24 atoms, 72 k-points, light settings) to 80 s (24 atoms, 144 k-points) on 16 vCPUs (Intel Xeon), summing to 10 min.", "r²SCAN relaxation, 6 runs (spin-polarised): from 26 s (12 atoms, 240 k-points, 6 steps) to 99 s (12 atoms, 180 k-points, 14 steps) on 16 vCPUs (Intel Xeon), summing to 5.4 min.", "r²SCAN single point with band energies, 4 runs (12 atoms, spin-polarised): from 6 s (64 k-points, bands at 18 k-points) to 30 s (180 k-points, bands at 166 k-points) on 16 vCPUs (Intel Xeon), summing to 62 s.", "r²SCAN+SOC single point with band energies, 2 runs (12 atoms, 64 k-points): 16 s (bands at 18 k-points) and 42 s (with a search for the band edges over many further k-points) on 16 vCPUs (Intel Xeon).", "Together these used 4.9 vCPU-hours."]}}